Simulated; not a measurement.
{"formula": "Sr2LaTa3O11", "space_group": "Immm", "property": "pair of antisites", "of": {"defect": "La and Sr on each other's sites", "charge": 0}, "method": {"name": "r²SCAN supercell, relaxed in a fixed cell", "program": "dft", "known_error": "It wasn't checked against measurement; in our tests larger cells changed it by up to 0.52 eV, and may change it by more where the two atoms aren't neighbours or leave their sites."}, "notes": ["Two nearby atoms of unlike elements, from among La, Sr and Ta, were exchanged in a supercell of 102 atoms that repeats every 11.9 Å, and all atoms were relaxed in the fixed cell.", "Only the neutral defect was calculated, though in a crystal with a gap a charged one may cost less.", "An element's sites are numbered in the order in which the structure lists them.", "The values leave out spin–orbit coupling.", "The remaining notes are on the crystal's structure and ground state.", "In a wide-gap oxide of Ti, V, Nb, Ta, Mo or W, the gap in r²SCAN is typically 0 to 15% below the measured edge of absorption, by our tests."], "caution": "Some of these results are doubtful; see the notes after them.", "values": {"energy_to_exchange_two_nearby_atoms_eV": -0.23}, "structure": {"cell": {"a": 3.956, "b": 5.705, "c": 21.598}, "sites": [["Sr", "4i", 0, 0, 0.2962], ["La", "2b", 0, 0.5, 0.5], ["Ta", "2d", 0.5, 0, 0.5], ["Ta", "4i", 0, 0, 0.1356], ["O", "2c", 0.5, 0.5, 0], ["O", "4j", 0.5, 0, 0.1207], ["O", "8l", 0, 0.2366, 0.0596], ["O", "8l", 0, 0.2376, 0.1948]], "relaxed_in": "r²SCAN", "starting_structure": "a calculated one from the Materials Project"}, "ground_state": {"method": "r²SCAN", "program": "dft", "energy_above_hull_meV_per_atom": 24, "magnetic_order": "none"}, "notes_on_the_results": {"notes": ["The cheapest pair is La–Sr (5.25 Å), whose exchange takes −0.23 eV. Since that is below zero, the crystal is lower with some atoms exchanged than in this order.", "The mean distance to the atoms that were nearest to each site goes from 2.72 to 2.77 Å with Sr on La's site (12 O, which end at 2.64 to 2.93 Å) and from 2.52 to 2.44 Å with La on Sr's site (6 O).", "The crystal's gap in r²SCAN is 3.59 eV, and the swap leaves no level deep in it, and no free electrons or holes.", "A learned potential (PET-OMat) gave DFT its first guess. It finds the crystal itself ready to distort, which may be its own error, so it didn't look for other minima, and one may be lower. Further pairs were relaxed only with that potential, which puts Sr–Ta2 (3.47 Å), Sr–Ta2 (3.77 Å), Sr–Ta1 (4.83 Å) and 2 more higher, though it can misrank them."]}, "run_times": {"this_property": ["The learned potential PET-OMat, relaxations of a supercell with an antisite pair (102 atoms, 6 defect positions): 3.2 min on 16 vCPUs (AMD EPYC).", "r²SCAN relaxation in a fixed cell, 2 runs (102 atoms, 8 k-points): 1.7 min (8 steps) and 1.7 min (7 steps) on 16 vCPUs (Intel Xeon).", "r²SCAN single point, 4 runs (102 atoms): from 41 s to 1.8 min (both of those: 8 k-points, spin-polarised) on 16 vCPUs, summing to 5.4 min.", "r²SCAN single point, 2 runs (17 atoms): 19 s (48 k-points) and 36 s (72 k-points) on 4 vCPUs (Intel Xeon).", "Together these used 3.3 vCPU-hours.", "Its runs, timed or not, include those on the perfect crystal."]}}